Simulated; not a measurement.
{"formula": "Cs5AsS4Br2", "space_group": "Amm2", "property": "orbital make-up of the electronic states", "method": {"name": "r²SCAN+rVV10, with Löwdin's projections of the states", "program": "our DFT code", "known_error": "In our tests on 61 crystals, our DFT code and VASP agreed within 0.05 eV on a centre and 1 point on a share nine times in ten, but another choice of orbitals often changes a share by 10 to 60% of itself, and typically moves a centre by 0.1 eV, or by 0.3 for an early metal's d and 0.7 for a metal's p."}, "notes": ["Our DFT code projects the states on free atoms' orbitals, made orthogonal by Löwdin's method, and our own script averages over energy, so counts and shares are approximate.", "A shell's centre is the mean energy of the middle 80% of its filled states, over all its element's atoms, and its marks are the means around their 10% and 90% points. Its count includes its share of the bonds, so a formally empty shell has one too.", "Energies are from the valence-band top, and states are counted down to −17 eV. A shell may have gaps between its marks, so its centre is a mean and needn't be a level. Weight in a distant band can pull a mark far out, and the centre too.", "The shares of the highest filled and the lowest empty state are means over any states that are degenerate with them. Those within 0.3 eV can differ, since a flatter band nearby can outweigh that state.", "The rest of the states lies in shells that aren't named, such as most elements' outer s, or in no orbital, as between the atoms. Most metals' empty p shells aren't projected on, so their neighbours' counts and shares take in part of that weight.", "The empty d shell of Cs isn't projected on, so the other atoms' shares take in part of that weight.", "These states are calculated without spin–orbit coupling, which would split Br 4p and Cs 5p.", "The remaining notes are on the crystal's structure and ground state.", "The gap in r²SCAN+rVV10 is typically 20 to 30% too narrow, by our tests."], "values": {"filled_shells": {"Cs 5p": {"electrons_per_atom": 6.0, "centre_eV": -7.71, "lower_mark_eV": -8.1, "upper_mark_eV": -7.4}, "As 4s": {"electrons_per_atom": 1.4, "centre_eV": -12.47, "lower_mark_eV": -14.6, "upper_mark_eV": -7.2}, "As 4p": {"electrons_per_atom": 2.7, "centre_eV": null, "lower_mark_eV": null, "upper_mark_eV": -3.6}, "S 3p": {"electrons_per_atom": 4.9, "centre_eV": -1.18, "lower_mark_eV": null, "upper_mark_eV": -0.1}, "Br 4p": {"electrons_per_atom": 5.8, "centre_eV": -1.66, "lower_mark_eV": -1.9, "upper_mark_eV": -1.2}}, "shares_within_0.3_eV_of_the_valence_band_top_percent": {"S 3p": 96, "Br 4p": 1, "the rest": 3}, "shares_within_0.3_eV_of_the_conduction_band_bottom_percent": {"S 3p": 55, "As 4s": 23, "the rest": 21}, "shares_of_the_highest_filled_state_percent": {"S 3p": 97, "the rest": 3}, "shares_of_the_lowest_empty_state_percent": {"S 3p": 54, "As 4s": 22, "the rest": 23}}, "structure": {"cell": {"a": 10.406, "b": 11.367, "c": 8.25}, "sites": [["Cs", "2a", 0, 0, 0], ["Cs", "8f", 0.2721, 0.1859, 0.4753], ["As", "2b", 0.5, 0, 0.9475], ["S", "4c", 0.3284, 0, 0.0994], ["S", "4e", 0.5, 0.1523, 0.7882], ["Br", "4d", 0, 0.2363, 0.7284]], "relaxed_in": "r²SCAN+rVV10", "starting_structure": "a calculated one from the Alexandria database"}, "ground_state": {"method": "r²SCAN+rVV10", "program": "our DFT code", "energy_above_hull_meV_per_atom": 86, "magnetic_order": "none"}, "notes_on_the_results": {"notes": ["Part of As 4p lies far down, among the s bands, which pull its lower mark down to −11.7 eV, and can pull its centre too, which comes out at −6.14 eV, so neither is given as a value.", "Part of S 3p lies far down, among the s bands, which pull its lower mark down to −4.4 eV, so that isn't given as a value.", "The highest energy at which Cs 5p holds most of the states is −7.01 eV, and the next band begins 3.15 eV above that."]}, "run_times": {"this_property": ["Our DFT code, r²SCAN+rVV10 single point with density of states (12 atoms, 48 k-points, 486-point k-mesh for the density of states): 1.8 min on 16 vCPUs (Intel Xeon)."]}}